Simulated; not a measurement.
{"formula": "Ba2Hf3S8", "space_group": "C2/m", "property": "phonon spectrum", "method": {"name": "harmonic phonons by finite displacements in r²SCAN+rVV10", "program": "The DFT code for the forces and phonopy 4.13 for the interpolation, with our own scripts for the force constants and sums", "known_error": "In our tests of r²SCAN on insulators without moments, the highest optical frequency at Γ, without any longitudinal shift, was typically 1.3% from the measured one (91 crystals) and the entropy at 298 K 1.2% (62), with nine in ten within about 6 and 4%, but one soft polar mode was 30% too low."}, "notes": ["The force constants are from frozen waves at 6 distinct wavevectors, on a superlattice that is at least 13 Å across.", "The LO–TO splitting is from Born charges and ε∞ found by perturbation theory with r²SCAN.", "The sums over the modes are given whether or not the crystal survives to each temperature, and leave out anharmonicity and thermal expansion.", "An instability between the calculated wavevectors could be missed, as could a weak one to a uniform strain.", "The Debye temperature is that of a Debye spectrum with the same mean frequency, and can lie far from the usual one, which rests on the sound waves.", "The dispersion's lines are in the reciprocal axes of the conventional cell, and run from Γ up to the wave that doubles the primitive cell. A point with * is interpolated, which is least sure for the lowest branches, and can make a real mode imaginary. At ζ = 0 the longitudinal modes have their shift for that direction.", "Wavevectors q are in the reciprocal axes of the conventional cell.", "The values leave out spin–orbit coupling.", "The remaining notes are on the crystal's structure and ground state.", "The gap in r²SCAN+rVV10 is typically 20 to 30% too narrow, by our tests."], "values": {"has_imaginary_modes": false, "highest_frequency_cm-1": 364, "optical_frequencies_at_gamma_cm-1": [59, 60, 60, 74, 79, 84, 91, 97, 109, 119, 121, 122, 150, 152, 157, 159, 172, 176, 198, 206, 206, 233, 243, 247, 252, 260, 286, 290, 296, 302, 302, 309, 325, 326, 349, 360], "frequencies_at_zone_boundary_cm-1": {"q = (1/2, 1/2, 1/2)": [23, 50, 50, 60, 64, 67, 71, 75, 78, 100, 108, 109, 118, 118, 133, 142, 144, 164, 169, 177, 198, 201, 206, 209, 227, 247, 249, 250, 283, 283, 293, 302, 303, 305, 319, 322, 341, 346, 361], "q = (1, 0, 0)": [29, 36, 45, 60, 68, 68, 69, 73, 78, 90, 103, 108, 109, 127, 133, 145, 149, 152, 158, 172, 178, 202, 205, 213, 233, 243, 247, 253, 259, 289, 293, 300, 302, 304, 322, 327, 351, 352, 364], "q = (1/2, 1/2, 0)": [34, 36, 46, 64, 66, 66, 74, 78, 84, 86, 99, 106, 113, 121, 133, 139, 145, 161, 165, 177, 192, 201, 206, 231, 231, 247, 254, 257, 281, 287, 295, 296, 300, 312, 321, 323, 340, 347, 361], "q = (1, 0, 1/2)": [38, 42, 45, 52, 60, 62, 63, 70, 74, 90, 100, 118, 119, 124, 136, 158, 160, 160, 160, 161, 184, 200, 204, 208, 232, 242, 245, 262, 283, 287, 296, 297, 297, 297, 322, 330, 332, 357, 361], "q = (0, 0, 1/2)": [46, 50, 51, 56, 57, 68, 68, 73, 85, 92, 93, 106, 118, 124, 126, 154, 160, 160, 161, 164, 179, 199, 206, 209, 230, 240, 243, 262, 287, 293, 294, 298, 307, 314, 315, 319, 331, 351, 361]}, "dispersion_cm-1": {"(ζ, 0, 0)": {"ζ = 0": [0, 0, 0, 59, 60, 61, 74, 79, 85, 91, 97, 119, 121, 122, 123, 150, 152, 159, 164, 172, 181, 198, 206, 206, 233, 243, 247, 259, 260, 290, 292, 296, 302, 302, 322, 326, 349, 356, 360], "ζ = 1/2*": [15, 26, 45, 54, 61, 65, 72, 74, 83, 87, 97, 116, 117, 125, 129, 149, 150, 157, 158, 172, 180, 200, 206, 210, 233, 243, 247, 256, 260, 290, 291, 301, 301, 303, 322, 327, 350, 354, 362], "ζ = 1": [29, 36, 45, 60, 68, 68, 69, 73, 78, 90, 103, 108, 109, 127, 133, 145, 149, 152, 158, 172, 178, 202, 205, 213, 233, 243, 247, 253, 259, 289, 293, 300, 302, 304, 322, 327, 351, 352, 364]}, "(0, ζ, 0)": {"ζ = 0": [0, 0, 0, 59, 60, 60, 74, 79, 84, 91, 101, 109, 119, 121, 122, 150, 152, 157, 171, 176, 197, 206, 206, 231, 233, 243, 252, 260, 273, 286, 296, 302, 302, 309, 314, 325, 341, 349, 360], "ζ = 1/2*": [28, 39, 51, 61, 64, 65, 68, 83, 84, 90, 100, 109, 111, 118, 134, 138, 147, 160, 167, 177, 192, 203, 204, 231, 233, 246, 253, 259, 282, 291, 292, 297, 299, 310, 321, 326, 338, 347, 361], "ζ = 1": [29, 36, 45, 60, 68, 68, 69, 73, 78, 90, 103, 108, 109, 127, 133, 145, 149, 152, 158, 172, 178, 202, 205, 213, 233, 243, 247, 253, 259, 289, 293, 300, 302, 304, 322, 327, 351, 352, 364]}, "(0, 0, ζ)": {"ζ = 0": [0, 0, 0, 59, 60, 60, 74, 79, 85, 91, 97, 109, 119, 121, 142, 150, 152, 159, 159, 172, 182, 206, 206, 215, 233, 243, 247, 260, 281, 290, 296, 302, 302, 309, 321, 326, 343, 349, 360], "ζ = 1/4*": [27, 30, 53, 56, 62, 64, 69, 72, 83, 91, 93, 108, 121, 122, 133, 152, 154, 159, 163, 168, 180, 205, 207, 211, 234, 236, 246, 260, 283, 291, 296, 300, 305, 308, 318, 329, 333, 350, 362], "ζ = 1/2": [46, 50, 51, 56, 57, 68, 68, 73, 85, 92, 93, 106, 118, 124, 126, 154, 160, 160, 161, 164, 179, 199, 206, 209, 230, 240, 243, 262, 287, 293, 294, 298, 307, 314, 315, 319, 331, 351, 361]}}, "density_of_states": {"bin_width_cm-1": 20, "percent_of_modes": [0, 3, 7, 10, 6, 5, 6, 6, 6, 2, 7, 4, 7, 1, 9, 6, 5, 4, 3]}, "mean_frequency_cm-1": 186, "mean_frequency_by_element_cm-1": {"Ba": 90, "Hf": 110, "S": 238}, "debye_temperature_of_the_mean_frequency_K": 357, "widest_gap_cm-1": 0, "zero_point_energy_meV_per_atom": 34.6, "vibrational_free_energy_meV_per_atom": {"50 K": 34, "100 K": 29, "200 K": 10, "298 K": -20, "600 K": -153, "1000 K": -389}, "vibrational_entropy_J_per_K_mol_atoms": {"50 K": 4.6, "100 K": 12.1, "200 K": 24.6, "298 K": 33.5, "600 K": 50.1, "1000 K": 62.7}, "isochoric_heat_capacity_J_per_K_mol_atoms": {"50 K": 7.4, "100 K": 14.5, "200 K": 21.0, "298 K": 23.0, "600 K": 24.4, "1000 K": 24.8}, "isochoric_specific_heat_at_298_K_J_per_g_K": 0.28, "mean_on_site_force_constant_N_per_m": {"Ba": 80, "Hf": 181, "S": 120}, "rms_displacement_along_one_axis_at_298_K_Å": {"Ba": 0.114, "Hf": 0.101, "S": 0.111}, "rms_displacement_along_one_axis_at_0_K_Å": {"Ba": 0.041, "Hf": 0.035, "S": 0.053}, "rms_displacement_by_axis_at_298_K_Å": {"Ba": {"a": 0.106, "b": 0.122, "c": 0.118}, "Hf": {"a": 0.107, "b": 0.1, "c": 0.098}, "S": {"a": 0.109, "b": 0.109, "c": 0.113}}}, "structure": {"cell": {"a": 14.876, "b": 7.57, "c": 6.53, "beta": 108.08}, "sites": [["Ba", "4i", 0.2631, 0, 0.8274], ["Hf", "2a", 0, 0, 0], ["Hf", "4h", 0, 0.2617, 0.5], ["S", "4i", 0.0983, 0, 0.3969], ["S", "4i", 0.3909, 0, 0.5355], ["S", "8j", 0.0987, 0.2317, 0.8921]], "relaxed_in": "r²SCAN+rVV10", "starting_structure": "a calculated one from the Alexandria database"}, "ground_state": {"method": "r²SCAN+rVV10", "program": "dft", "energy_above_hull_meV_per_atom": 54, "magnetic_order": "none"}, "notes_on_the_results": {"notes": ["The optical frequencies at Γ are without the shift of the longitudinal modes, which takes none above the highest.", "The zone's boundary is listed only where a wave doubles the cell. The softest mode there has 50% of its kinetic energy on Hf, 28% on S and 22% on Ba. S moves furthest.", "The spectrum has no gap wider than 6 cm⁻¹."]}, "run_times": {"this_property": ["r²SCAN+rVV10 single point, 106 runs: from 10 s (13 atoms, 64 k-points) to 30 s (26 atoms, 32 k-points) on 16 vCPUs, summing to 36 min.", "r²SCAN DFPT permittivity and Born charges with their ground state (13 atoms, 48 k-points, further k-points of its own for the field's response): 44 s on 16 vCPUs (AMD EPYC).", "phonopy, phonon spectrum and thermal properties from given force constants (13 atoms): 5 s on 4 vCPUs (AMD EPYC).", "phonopy, phonon density of states from given force constants (13 atoms): 3 s on 4 vCPUs (AMD EPYC).", "phonopy, phonon dispersion from given force constants (13 atoms): 2 s on 4 vCPUs (AMD EPYC).", "Together these used 9.8 vCPU-hours."]}}